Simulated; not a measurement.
{"formula": "La2Ag3AuGa4", "space_group": "P-4m2", "property": "plasma frequency and Fermi velocity", "method": {"name": "r²SCAN", "program": "The DFT code and BoltzTraP2 26.3.1", "known_error": "In our tests on 28 metals, its plasma frequencies missed the measured ones by 13% in the median and were mostly too high, most of all in the magnets Fe and FeSn, at 1.7 and 2.6 times the measured."}, "notes": ["BoltzTraP2 interpolated the bands from 1560 irreducible k-points. The sums over the Fermi surface are at 300 K, without spin–orbit coupling. The plasma frequency is Drude's, unscreened. All electrons are taken to have one mean free path λ, which isn't calculated. Correlations that make electrons heavier are left out."], "structure": {"cell": {"a": 4.45, "c": 10.645}, "sites": [["La", "2g", 0, 0.5, 0.2495], ["Ag", "1a", 0, 0, 0], ["Ag", "2g", 0, 0.5, 0.6305], ["Au", "1b", 0.5, 0.5, 0], ["Ga", "1c", 0.5, 0.5, 0.5], ["Ga", "1d", 0, 0, 0.5], ["Ga", "2g", 0, 0.5, 0.8691]], "relaxed_in": "r²SCAN", "starting_structure": "a calculated one from the Alexandria database"}, "values": {"plasma_frequency_eV": 4.92, "rms_fermi_velocity_1e5_m_per_s": 5.75, "resistivity_times_mean_free_path_1e-16_ohm_m2": 12.7, "lowest_plasma_frequency_eV": 4.12, "highest_plasma_frequency_eV": 5.27, "resistivity_times_mean_free_path_along_best_axis_1e-16_ohm_m2": 11.0, "resistivity_times_mean_free_path_along_worst_axis_1e-16_ohm_m2": 18.1}, "ground_state": {"method": "r²SCAN", "program": "dft", "energy_above_hull_meV_per_atom": 68, "magnetic_order": "none"}, "notes_on_the_results": {"notes": ["The plasma frequency is 5.27 eV in the ab plane and 4.12 along c, with a root mean square of 4.92. On their own k-mesh, these sums have 0.59 states per eV and atom at the Fermi level.", "The resistivity times λ is 11.0 × 10⁻¹⁶ Ω m² in the ab plane and 18.1 along c, with a harmonic mean of 12.7."]}, "run_times": {"this_property": ["r²SCAN single point with band energies (10 atoms, 256 k-points, bands at 50 k-points): 53 s on 4 vCPUs (Intel Xeon).", "r²SCAN single point with band energies, 9 runs (10 atoms, 256 k-points): from 15 s (bands at 105 k-points) to 65 s (bands at 320 k-points) on 16 vCPUs, summing to 6.1 min.", "BoltzTraP2, band interpolation and Boltzmann transport, 5 runs (10 atoms, 7 bands): from 5 s (50 irreducible k-points) to 19 s (1,560 irreducible k-points) on 4 vCPUs (Intel Xeon), summing to 42 s.", "Together these used 1.7 vCPU-hours."]}}